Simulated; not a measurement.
{"formula": "Mg8Au2Ge", "space_group": "Immm", "property": "optical response and colour of a metal", "method": {"name": "r²SCAN", "program": "dft", "known_error": "In our tests on 21 metals, its reflectance near 633 nm missed the measured one by 4 percentage points in the median, but by 19 to 28 in copper, TiN and AuAl₂, and in an earlier test by 38 in VN."}, "notes": ["The spectrum is that of independent particles, without local fields or spin–orbit coupling. The free electrons' damping isn't calculated, but taken as 0.1 eV. The transitions between bands are smeared by 0.1 eV, and their lifetimes, which would smooth peaks and dips, are left out.", "A reflectance is a flat surface's at normal incidence, and the colour is that of its mirror reflection in daylight. They and ε are means over polarisations. The film is free-standing and has that mean ε, and the sunlight is AM1.5G. The sphere is far smaller than the wavelength, and a value for a range is a mean over photon energy. The dip is the lowest clear local minimum from 390 to 750 nm, and its place is only rough.", "The lowest plasmon is taken as the first energy at which ε₁ rises through zero with an ε₂ under 2, or under 5 if that zero is sharp. The strongest peak of energy loss can lie far higher. Over 8 eV ε₁ often grazes zero, so the plasmon can be many eV wide, and another zero could have counted. Its energy hasn't been tested against measurement."], "values": {"unscreened_plasma_energy_of_free_electrons_eV": 4.8, "least_unscreened_plasma_energy_over_polarisations_eV": 4.43, "polarisation_of_plasmon_and_onset": "along a", "lowest_plasmon_eV": 12.29, "interband_onset_eV": null, "reflectance_percent": {"450 nm": 69, "550 nm": 65, "633 nm": 58, "650 nm": 56}, "permittivity_at_633_nm": {"ε1": 4.7, "ε2": 30}, "dip_in_reflectance": {"wavelength_nm": 690, "reflectance_percent": 53}, "interband_ε2": {"0.5 eV": 58, "0.75 eV": 47, "1 eV": 37, "1.25 eV": 29, "1.5 eV": 22, "2 eV": 32, "3 eV": 14, "5 eV": 3.0}, "colour_CIELAB": {"L*": 84, "a*": -3, "b*": -3, "C*": 4}, "sunlight_absorbed_by_an_opaque_piece_percent": 34, "daylight_through_a_10_nm_film_percent": 13, "width_of_hyperbolic_range_eV": 0.0, "absorption_of_a_small_sphere_in_water_um2_per_um3": {"400 to 700 nm": 10, "700 to 1350 nm": 5.3}, "mean_interband_ε2_from_800_to_2500_nm": 38}, "structure": {"cell": {"a": 4.631, "b": 6.646, "c": 13.918}, "sites": [["Mg", "4g", 0, 0.2821, 0], ["Mg", "4i", 0, 0, 0.1705], ["Mg", "8l", 0, 0.2323, 0.3441], ["Au", "4j", 0.5, 0, 0.3213], ["Ge", "2b", 0, 0.5, 0.5]], "relaxed_in": "r²SCAN", "starting_structure": "a calculated one from the Alexandria database"}, "ground_state": {"method": "r²SCAN", "program": "dft", "energy_above_hull_meV_per_atom": 83, "magnetic_order": "none"}, "notes_on_the_results": {"notes": ["The free electrons' plasma energy is 4.80 eV (5.4 along a, 4.6 along b and 4.4 along c). The plasmon is given for light polarised along a, where the crystal conducts best. That polarisation's ε₁ first rises through zero at 1.72 eV, but with an ε₂ of 16 that is too damped to count as a plasmon. The lowest zero that is sharp, or has little loss, is the plasmon at 12.29 eV.", "Up to 8 eV, the mean ε₂ of the transitions between bands has a local peak of 33 at 2.1 eV. For light polarised along a, the ε₂ of the transitions between bands is already over 1 at 0.3 eV, the lowest energy that is looked at, so no onset is given. A clear window, in which it stays under 1 just above the plasmon, is looked for only where the plasmon lies under 5 eV.", "At 633 nm, by axis, ε is 9.2 + 27i along a, −0.22 + 27i along b and 5.1 + 38i along c. Depending on the polarisation, it reflects 54% along a, 59% along b and 61% along c, a contrast of 7 points.", "Between 0.5 and 5 eV, a small sphere of it in water absorbs with its most prominent peak at 1.68 eV, where its cross-section for each volume is 8.7 μm² per μm³ and ε is −2.1 + 16i for the polarisation that absorbs most. By 5 eV that cross-section has risen further, to 158. The sphere's plasmon needs ε₁ near −3.5 and a small ε₂.", "From 1.49 eV to 1.89 eV, ε₁ is negative for one polarisation and positive for another, and that is the widest of several such stretches. But to count as hyperbolic it has to be larger in size than ε₂ in both, and no such range is 0.05 eV wide. Within that stretch it comes nearest at 1.65 eV, where ε is −3.4 + 16i along a, −4.5 + 22i along b and 4.5 + 23i along c."]}, "run_times": {"this_property": ["r²SCAN single point with independent-particle optics (11 atoms, 320 k-points, 160-point k-mesh for the optics, 129 bands, k·p interpolation between the k-points): 1.8 min on 4 vCPUs (AMD EPYC)."]}}